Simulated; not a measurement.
{"formula": "CdPd2PtO6", "space_group": "Cmmm", "property": "Bader charges", "method": {"name": "r²SCAN, with Bader's analysis of the density", "program": "our DFT code", "known_error": "In our tests on over 100 crystals, our DFT code's and VASP's mean charges of an element differed by 0.01 e in the median, and by about 0.3 e at most, in perchlorates, where our DFT code's match a calculation with all the electrons."}, "notes": ["Sites are numbered by element in the order of the structure's list, and are given only where an element's atoms differ by 0.05 e or more.", "A Bader charge is not an oxidation state: in a salt it's usually smaller, and in an alloy it also counts how the atoms share the space.", "Our own script averages the atoms' charges, and gives any maximum of the density on a bond between two like atoms of a non-metal or metalloid to those atoms.", "Electrons between the atoms, as in an electride, count as an atom's unless the density has a maximum there.", "The values leave out spin–orbit coupling."], "caution": "The crystal's structure or ground state is in some doubt; see the notes after the results.", "values": {"mean_charges_e": {"Cd": 1.35, "Pd": 1.46, "Pt": 1.11, "O": -0.9}, "charges_of_unlike_sites_e": {"O1": -0.95, "O2": -0.87}, "mean_basin_volumes_Å3": {"Cd": 13.6, "Pd": 11.5, "Pt": 16.8, "O": 10.4}}, "structure": {"cell": {"a": 7.213, "b": 10.167, "c": 3.158}, "sites": [["Cd", "2a", 0, 0, 0], ["Pd", "4f", 0.25, 0.25, 0.5], ["Pt", "2b", 0.5, 0, 0], ["O", "4j", 0, 0.1636, 0.5], ["O", "8p", 0.2039, 0.3721, 0]], "relaxed_in": "r²SCAN", "starting_structure": "a calculated one from the Open Quantum Materials Database"}, "ground_state": {"method": "r²SCAN", "program": "our DFT code", "energy_above_hull_meV_per_atom": 36, "magnetic_order": "none"}, "notes_on_the_results": {"notes": ["The remaining notes are on the crystal's structure and ground state.", "The ground state's bands, in r²SCAN, touch or overlap only slightly, and that functional can close a real gap.", "Spin–orbit coupling takes the ground state's density of states at the Fermi level from 0.12 to 0.15 per eV per atom."]}, "run_times": {"this_property": ["Our DFT code, r²SCAN single point with Bader charges (10 atoms, 784 k-points): 34 s on 4 vCPUs (Intel Xeon)."]}}